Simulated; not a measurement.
{"formula": "BaPtCuIn5", "space_group": "Imm2", "property": "optical response and colour of a metal", "method": {"name": "r²SCAN", "program": "dft", "known_error": "In our tests on 21 metals, its reflectance near 633 nm missed the measured one by 4 percentage points in the median, but by 19 to 28 in copper, TiN and AuAl₂, and in an earlier test by 38 in VN."}, "notes": ["The spectrum is that of independent particles, without local fields or spin–orbit coupling. The free electrons' damping isn't calculated, but taken as 0.1 eV. The transitions between bands are smeared by 0.1 eV, and their lifetimes, which would smooth peaks and dips, are left out.", "A reflectance is a flat surface's at normal incidence, and the colour is that of its mirror reflection in daylight. They and ε are means over polarisations. The film is free-standing and has that mean ε, and the sunlight is AM1.5G. The sphere is far smaller than the wavelength, and a value for a range is a mean over photon energy.", "The lowest plasmon is taken as the first energy at which ε₁ rises through zero with an ε₂ under 2, or under 5 if that zero is sharp. The strongest peak of energy loss can lie far higher. Over 8 eV ε₁ often grazes zero, so the plasmon can be many eV wide, and another zero could have counted. Its energy hasn't been tested against measurement."], "structure": {"cell": {"a": 4.478, "b": 7.902, "c": 10.885}, "sites": [["Ba", "2a", 0, 0, 0], ["Pt", "2b", 0, 0.5, 0.2345], ["Cu", "2b", 0, 0.5, 0.7567], ["In", "2b", 0, 0.5, 0.9923], ["In", "4d", 0, 0.1937, 0.347], ["In", "4d", 0, 0.195, 0.6574]], "relaxed_in": "r²SCAN", "starting_structure": "a calculated one from the Open Quantum Materials Database"}, "values": {"unscreened_plasma_energy_of_free_electrons_eV": 4.44, "least_unscreened_plasma_energy_over_polarisations_eV": 3.82, "polarisation_of_plasmon_and_onset": "along a", "lowest_plasmon_eV": 11.24, "interband_onset_eV": null, "reflectance_percent": {"450 nm": 61, "550 nm": 67, "633 nm": 67, "650 nm": 67}, "permittivity_at_633_nm": {"ε1": -12, "ε2": 26}, "interband_ε2": {"0.5 eV": 44, "0.75 eV": 45, "1 eV": 48, "1.25 eV": 45, "1.5 eV": 34, "2 eV": 24, "3 eV": 11, "5 eV": 5.0}, "plasmonic_quality_−ε1/ε2_at_633_nm": 0.45, "colour_CIELAB": {"L*": 85, "a*": 0, "b*": 4, "C*": 4}, "sunlight_absorbed_by_an_opaque_piece_percent": 34, "daylight_through_a_10_nm_film_percent": 21, "width_of_hyperbolic_range_eV": 0.0, "absorption_of_a_small_sphere_in_water_um2_per_um3": {"400 to 700 nm": 16, "700 to 1350 nm": 3.6}, "mean_interband_ε2_from_800_to_2500_nm": 44}, "ground_state": {"method": "r²SCAN", "program": "dft", "energy_above_hull_meV_per_atom": 29, "magnetic_order": "none"}, "notes_on_the_results": {"notes": ["The free electrons' plasma energy is 4.44 eV (5.0 along a, 3.8 along b and 4.4 along c). The plasmon is given for light polarised along a, where the crystal conducts best. That polarisation's ε₁ first rises through zero at 0.82 eV, but with an ε₂ of 35 that is too damped to count as a plasmon. The lowest zero that is sharp, or has little loss, is the plasmon at 11.24 eV.", "Up to 8 eV, the mean ε₂ of the transitions between bands has a local peak of 51 at 1.1 eV. For light polarised along a, the ε₂ of the transitions between bands is already over 1 at 0.3 eV, the lowest energy that is looked at, so no onset is given. A clear window, in which it stays under 1 just above the plasmon, is looked for only where the plasmon lies under 5 eV.", "At 633 nm, depending on the polarisation, it reflects 69% along a, 63% along b and 70% along c, a contrast of 8 points by the unrounded values.", "The absorption of a small sphere of it in water has no strong, clear peak between 0.5 and 5 eV, but rises to 107 μm² per μm³ by 5 eV. The sphere's plasmon needs ε₁ near −3.5 and a small ε₂.", "From 0.60 eV to 1.15 eV, ε₁ is negative for one polarisation and positive for another. But to count as hyperbolic it has to be larger in size than ε₂ in both, and no such range is 0.05 eV wide. Within that stretch it comes nearest at 0.68 eV, where ε is −20 + 38i along a, −3.2 + 45i along b and 7.7 + 64i along c."]}, "run_times": {"this_property": ["r²SCAN single point with independent-particle optics (8 atoms, 320 k-points, 80-point k-mesh for the optics, 121 bands, k·p interpolation between the k-points): 2.1 min on 4 vCPUs (AMD EPYC)."]}}